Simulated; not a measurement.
{"formula": "AgScTe2", "space_group": "P-42_1m", "property": "effective masses", "method": {"name": "r²SCAN+rVV10 without spin–orbit coupling or phonons, as the bare bands' conductivity masses, averaged over each edge's carriers at 300 K", "program": "The DFT code and BoltzTraP2 26.3.1", "known_error": "In our tests against HSE06 with spin–orbit coupling, r²SCAN's mean masses were 8% off for the electrons of 12 semiconductors and 13% off for the holes of nine, which were mostly too light."}, "notes": ["A carrier's mass is the harmonic mean over directions.", "The distance to the next band is the least at one k-point, among the states within 0.1 eV of the edge.", "Spin–orbit coupling on its heavy atoms can change the masses markedly.", "Coordinates of k are in the reciprocal axes of the conventional cell.", "The remaining notes are on the crystal's structure and ground state.", "r²SCAN+rVV10 puts Cu's and Ag's filled d levels too high, so such a compound's gap is typically 0.6 to 1.1 eV too narrow, and can close."], "caution": "The crystal's structure or ground state is in some doubt; see the notes after the results.", "values": {"electron_mass_mₑ": 1.0, "electron_masses_by_direction_mₑ": {"in the ab plane": 2.3, "along c": 0.49}, "electron_density_of_states_mass_mₑ": 2.3, "effective_density_of_conduction_states_at_300_K_per_cm3": 8.7e+19, "conduction_bottom_at": "near k = (0, 0, 0.06)", "distance_to_the_next_conduction_band_eV": 0.0, "hole_mass_mₑ": 0.38, "hole_masses_by_direction_mₑ": {"in the ab plane": 0.41, "along c": 0.33}, "hole_density_of_states_mass_mₑ": 0.37, "effective_density_of_valence_states_at_300_K_per_cm3": 5.6e+18, "valence_top_at": "Γ", "distance_to_the_next_valence_band_eV": 0.16}, "structure": {"cell": {"a": 6.884, "c": 4.455}, "sites": [["Ag", "2a", 0, 0, 0], ["Sc", "2c", 0, 0.5, 0.1934], ["Te", "4e", 0.2005, 0.7005, 0.7058]], "relaxed_in": "r²SCAN+rVV10", "starting_structure": "a calculated one, made by putting other elements into a structure from the Materials Project or the Crystallography Open Database and relaxing it with the learned potential PET-OMat"}, "ground_state": {"method": "r²SCAN+rVV10", "program": "dft", "energy_above_hull_meV_per_atom": 18, "magnetic_order": "none"}, "notes_on_the_results": {"notes": ["The remaining notes are on the crystal's structure and ground state.", "Another structure of this formula, one built by analogy with a form of AgScSe₂, in space group P-3m1, lies 14 meV per atom below the crystal."]}, "run_times": {"this_property": ["r²SCAN+rVV10 single point with band energies, 2 runs (8 atoms, 175 k-points): 10 s (bands at 1 k-point) and 17 s (bands at 36 k-points) on 4 vCPUs (AMD EPYC).", "r²SCAN+rVV10 single point with band energies, 5 runs (8 atoms, 175 k-points): from 12 s (bands at 175 k-points) to 20 s (bands at 320 k-points) on 16 vCPUs (AMD EPYC), summing to 76 s.", "BoltzTraP2, band interpolation and Boltzmann transport (8 atoms, 7 bands, 674 irreducible k-points): 14 s on 4 vCPUs (AMD EPYC).", "Together these used 23 vCPU-minutes."]}}